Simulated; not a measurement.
{"formula": "ZrS2", "space_group": "R-3m", "property": "Seebeck coefficient against doping and temperature", "of": {"carriers": "holes"}, "method": {"name": "Boltzmann equation at a constant relaxation time, on HSE06's bands with spin–orbit coupling, as our own script fitted them to its levels and r²SCAN's", "program": "The DFT code and BoltzTraP2 26.3.1", "known_error": "In our only tests with gaps over 1 eV in r²SCAN, on three oxides and TiCoSb, whose gaps reach 2.2 eV, it fell short of all 14 measured coefficients, typically by a third. Our checks add no k-points between the lines that a note describes, so a value can occasionally be off by several times what they show, above all where many bands cross near an edge, as in a supercell."}, "notes": ["Each mass is that of one parabolic band with as many holes and the same conductivity or Seebeck coefficient.", "The values without an axis are for grains of all orientations side by side.", "While one sign of carrier conducts, the coefficient depends on how the relaxation time changes with energy, and not on its length. The second set of values has scattering in proportion to the density of states, which in doped crystals missed measurements by more, nearly always falling short, and sometimes had the wrong sign.", "Doping only moves the Fermi level in the static crystal's bands, which is crude at 10²¹ per cm³. Phonon drag and polarons are left out, and whether the crystal can be so doped or so heated isn't calculated.", "The remaining notes are on the crystal's structure and ground state.", "The gap in r²SCAN+rVV10 is typically 20 to 30% too narrow, by our tests."], "caution": "Some of these results are doubtful; see the notes after them.", "values": {"net_doping_per_cm3": [1e+18, 1e+19, 1e+20, 1e+21], "seebeck_coefficient_microvolt_per_K": {"300 K": [585, 386, 189, 48], "600 K": [656, 457, 261, 95], "900 K": [705, 507, 310, 134]}, "seebeck_coefficient_with_scattering_by_density_of_states_microvolt_per_K": {"300 K": [583, 384, 183, 21], "600 K": [632, 434, 235, 52], "900 K": [666, 468, 270, 83]}, "seebeck_coefficient_by_axis_microvolt_per_K": {"a": {"300 K": [620, 421, 224, 72], "600 K": [707, 508, 311, 133], "900 K": [760, 562, 365, 174]}, "c": {"300 K": [575, 377, 178, 28], "600 K": [633, 435, 237, 59], "900 K": [669, 470, 273, 85]}}, "conductivity_over_relaxation_time_1e18_per_ohm_m_s": {"300 K": [0.032, 0.32, 3.1, 30], "600 K": [0.031, 0.31, 3.0, 29], "900 K": [0.03, 0.3, 2.9, 28]}, "conductivity_over_relaxation_time_by_axis_1e18_per_ohm_m_s": {"a": {"300 K": [0.01, 0.1, 1.1, 20], "600 K": [0.014, 0.14, 1.5, 21], "900 K": [0.017, 0.18, 1.8, 23]}, "c": {"300 K": [0.075, 0.75, 7.2, 49], "600 K": [0.064, 0.64, 6.2, 44], "900 K": [0.054, 0.54, 5.2, 39]}}, "undoped_seebeck_coefficient_microvolt_per_K": {"900 K": -149}, "undoped_seebeck_coefficient_with_scattering_by_density_of_states_microvolt_per_K": {"900 K": -90}, "undoped_seebeck_coefficient_by_axis_microvolt_per_K": {"a": {"900 K": -551}, "c": {"900 K": 753}}, "undoped_conductivity_over_relaxation_time_1e18_per_ohm_m_s": {"900 K": 0.00074}, "undoped_conductivity_over_relaxation_time_by_axis_1e18_per_ohm_m_s": {"a": {"900 K": 0.00076}, "c": {"900 K": 0.00068}}, "undoped_carriers_of_each_sign_per_cm3": {"900 K": 1.1e+16}, "fermi_level_below_the_valence_band_top_eV": {"300 K": [-0.13, -0.07, 0.0, 0.18], "600 K": [-0.29, -0.17, -0.04, 0.17], "900 K": [-0.47, -0.29, -0.1, 0.15]}, "conductivity_mass_in_electron_masses": {"300 K": [0.88, 0.89, 0.9, 0.95], "600 K": [0.92, 0.92, 0.93, 0.97], "900 K": [0.95, 0.95, 0.96, 1.0]}, "seebeck_mass_in_electron_masses": {"300 K": [2.0, 2.0, 1.9, 1.6], "600 K": [1.8, 1.8, 1.7, 1.7], "900 K": [1.7, 1.7, 1.7, 1.7]}, "highest_power_factor_over_relaxation_time_1e10_W_per_m_K2_s": {"300 K": 11, "600 K": 27, "900 K": 50}, "doping_at_that_power_factor_per_cm3": {"300 K": 1e+20, "600 K": 5e+20, "900 K": 1e+21}, "seebeck_coefficient_at_that_power_factor_microvolt_per_K": {"300 K": 169, "600 K": 141, "900 K": 134}, "gap_of_these_bands_eV": 1.62}, "structure": {"cell": {"a": 3.676, "c": 35.553}, "sites": [["Zr", "6c", 0, 0, 0.0824], ["S", "6c", 0, 0, 0.2104], ["S", "6c", 0, 0, 0.3752]], "relaxed_in": "r²SCAN+rVV10", "starting_structure": "a calculated one from the Alexandria database"}, "ground_state": {"method": "r²SCAN+rVV10", "program": "dft", "energy_above_hull_meV_per_atom": 0, "magnetic_order": "none"}, "notes_on_the_results": {"notes": ["The bands are r²SCAN's, corrected by a fit to HSE06's own levels at 55 k-points. Near the edges the fit misses a point that is left out of it by about 3 meV, on average.", "The bands have a gap of 1.62 eV, against a gap of 1.14 eV in r²SCAN with spin–orbit coupling.", "Within 0.3 eV of their top, the valence bands have maxima at Γ (one valley), at Γ (one valley, 0.11 eV lower), at the zone-boundary point k = (0, 0, 1.5) (one valley, 0.18 eV lower), at Γ (one valley, 0.21 eV lower) and further off at other points. Here k is in the reciprocal axes of the conventional cell. Valleys with a barrier of under 15 meV between them count as one. Where two bands cross, the interpolation can make the crossing look like a valley.", "The sums count the calculated bands' states within 1.2 eV of the band edges, with BoltzTraP2's limit on the Fermi function's argument (fd._FD_XMAX) set to 60. For the second set, our script finds the mean squared velocity at each energy in bins of 0.005 meV, on up to eight randomly shifted k-meshes.", "BoltzTraP2 interpolated the bands from 1,019 k-points that symmetry leaves distinct, and misses further points near the edges by about 1 meV. The crystal's lattice planes lie up to 11.9 Å apart, so each k-point near a band edge was put on a line of 16 across the zone, at right angles to those planes. As a check, the sums were repeated with lines of half as many, and with a Fourier series that is smoother from one line to the next, each time with other random shifts. That changes the given tables of Seebeck coefficients and conductivities by 2% or less, with a coefficient's size taken as at least 86 μV/K and at most 500.", "The undoped values hang on the gap, and the coefficient above all on the assumption that electrons and holes have the same relaxation time. At 900 K they hold only for a perfect crystal, since a real one's defects can outnumber so few carriers. At 300 and 600 K so few carriers cross the gap that they aren't given.", "The highest power factor is sought among the dopings of 10¹⁷ to 10²¹ per cm³ that give the coefficient the carriers' own sign, and leave the Fermi level within 0.5 eV of the gap. At 900 K it is still rising at one of those limits."]}, "run_times": {"this_property": ["r²SCAN single point, 2 runs (6 atoms): 6 s (100 k-points) and 7 s (338 k-points) on 4 vCPUs (AMD EPYC).", "r²SCAN single point with band energies, 3 runs (6 atoms, 100 k-points): from 5 s (bands at 8 k-points) to 9 s (bands at 61 k-points) on 4 vCPUs (AMD EPYC), summing to 20 s.", "r²SCAN+SOC single point with band energies, 3 runs (6 atoms, 100 k-points): from 7 s (bands at 42 k-points) to 12 s (bands at 141 k-points) on 16 vCPUs, summing to 28 s.", "r²SCAN+SOC single point with band energies, 2 runs (6 atoms, 100 k-points): 5 s (bands at 7 k-points) and 6 s (bands at 10 k-points) on 4 vCPUs (AMD EPYC).", "Gaussian-process model of a hybrid's correction to the bands, 3 runs: 1 to 2 s each on 4 vCPUs (Intel Xeon), summing to 4 s.", "HSE06+SOC single point with band energies, 2 runs (6 atoms, 64 k-points, light settings): 54 s (bands at 20 k-points) and 70 s (bands at 25 k-points) on 16 vCPUs (AMD EPYC).", "r²SCAN+SOC single point with band energies, 4 runs (6 atoms, 100 k-points): from 34 s (bands at 196 k-points) to 39 s (bands at 195 k-points) on 16 vCPUs (Intel Xeon), summing to 2.5 min.", "BoltzTraP2, band interpolation and Boltzmann transport, 3 runs (6 atoms, 10 bands): from 16 s (519 irreducible k-points) to 27 s (1,019 irreducible k-points) on 4 vCPUs (Intel Xeon), summing to 67 s.", "BoltzTraP2, band interpolation and search for valleys (6 atoms, 10 bands, 243 irreducible k-points): 6 s on 4 vCPUs (Intel Xeon).", "Together these used 88 vCPU-minutes."]}}